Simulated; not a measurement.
{"film": "amorphous In–Ga oxide (In:Ga = 3:1)", "defect": "one added H", "series": "Added H atoms in amorphous In–Ga oxide (In:Ga = 3:1), from site to site", "method": "Plane-wave PAW DFT in our DFT code, at the one k-point (¼, ¼, ¼) and at the film's own fixed lattice. r²SCAN found the structures, with the middle of a smooth cutoff at 330 eV in the searches and then at 540 eV. HSE06, DD-PBE0 and HISS are single points at those structures, at 510 eV. DD-PBE0 has 1/ε∞ = 0.255 of exact exchange, by the film's calculated ε∞, and HISS is a double range-separated hybrid. An even number of electrons was relaxed without spin, and then tested for a lower magnetic state in r²SCAN, but in the hybrids only at saddles with a narrow gap. \"HSE06, relaxed\" is no single point, but has each structure converged again in HSE06. At each charge DFT relaxed starting structures about the site, and for a full shell that stayed there a learned potential proposed more. The lowest form at the site was taken, which needn't be the lowest in the cell. Where hops were searched, it then settled, step by step, into any lower minimum that it reaches with its electrons kept, either over less than 0.2 eV or, if that minimum is no hop away, by a way no higher than its lowest hop. Values are for the settled form unless they say otherwise. H was searched throughout one sphere, of radius 3.5 Å about an O, so its forms lie at different places. At +1 it's a hydroxyl. At −1 it was searched as H⁻ on metal, and separately as a hydroxyl beside two electrons that metals trap within 4.2 Å of the H, and a level takes the lower of those in each method unless it says otherwise. That second search mostly began by drawing two metals together as the O between them made way. It had no learned potential, hops or settling, so how fast its form arises is unknown, and charge 0 wasn't started from it. A hop moves an O or H by over 1.5 Å to another site, or changes what an H is bonded to. It keeps any trapped electrons at every minimum and saddle on its way, and in r²SCAN has a barrier back of at least 0.15 eV. Its barrier is r²SCAN's highest saddle over the start, with no zero-point energy or correction for images. Where it has several, those within 0.1 eV of that one were tested too, and some lower ones, as where its prefactor is large. Its rate adds the waiting time over any of them that lengthens the wait by a quarter or more in some method. An untested one may still be the slowest. A rate is along that one way, and counts no time in any minimum but the start. A hop's end may fall further. A single hop may be undone, so these aren't the activation energies of diffusion. Climbing-image nudged elastic bands (NEBs) ran towards the likeliest neighbouring minima. A saddle was sought at each hump, and any that converged was relaxed down both sides, until saddles, or NEBs with no hump, joined the two ends, or a few rounds had run. The lowest hops found are given, with each sort of end in turn. Rates are from harmonic transition-state theory with quantum modes and no thermal expansion, times Skodje and Truhlar's tunnelling factor for a parabolic barrier. A prefactor is one saddle's rate divided by exp(−barrier/kT), so it includes the zero-point energy, which the barrier leaves out. Every method's rate has r²SCAN's prefactor, in which any other mode within 15 cm⁻¹ of zero counts as 15. The modes are the whole cell's, at the lower cutoff. Structures and charges are r²SCAN's. In, Ga and Zn count as bonded to O within 2.65, 2.35 and 2.5 Å, and to H within 2.45, 2.2 and 2.25. A bond to O is broken or made if it passes that by 0.15 Å on both sides. Coordinates are in Å from the O, the vacant site, the H or the middle of two H.", "film's_making": "The film is modelled by 8 cubic, periodic and stoichiometric cells of 180 atoms, with no surface and no hydrogen of their own. A learned potential cooled each from a melt, at 10 K/ps from 1,900 to 700 K, at no pressure. r²SCAN relaxed the cells to zero pressure, though a cube keeps a shear stress of about 1 GPa, and aged them: it put a vacancy (neutral, and +2) or a proton at each O, or a hydride beside each metal atom, relaxed, undid that and relaxed again, and kept any form that was over 0.04 eV lower with no O–O or metal–metal bond. A wider search can still find lower ones. A sputtered or ALD film isn't made so, and its structure may differ.", "known_errors": "At 34 sites r²SCAN's search was repeated with twice the effort and another seed. Of their 50 lowest barriers, 37 stayed within 0.05 eV. The rest moved by a median of 24%, and three several-fold, mostly as the defect began in another form. At the full cutoff and with opposite finite differences, 12 hops' r²SCAN prefactors moved by 0.08 of a decade (root mean square; 20%), but the harmonic approximation itself wasn't tested. Converged again in cells eight times as large, in r²SCAN at the lower cutoff, 61 barriers moved by 0.10 eV (root mean square; 12% of their mean), and most where the defect rearranges the film widely. Nine more had saddles whose filled level lay over r²SCAN's conduction edge or within 0.3 eV of it, and at least four of those ionised. Even with their electrons kept at the defect, the nine fell by 25% on average (17% in HSE06 at those structures), and two by over 75%. At the same structures, 31 r²SCAN barriers differed in VASP by 0.05 eV (root mean square; 6%). Against the RPA at the same structures, 36 barriers of defects with H were on average 12% lower in r²SCAN, and 7 to 8% in HSE06 and DD-PBE0, while HISS's scattered by 12%. For 24 of bare vacancies, the root mean square difference was 5% in HSE06 and DD-PBE0, 10% in r²SCAN and 14% in HISS. ", "lab_check": "We found no measurement of single hops in a film, or of H⁻'s, so only H⁺'s long-range diffusion was tested. For H⁺ in crystalline In₂O₃, HSE06's diffusivity at 450 °C was 6 times the measured one, within our bar of 30 times, but its activation energy was 44% (0.21 eV) too high, which misses our bar of 25%. In amorphous InGaZnO₄, HSE06's diffusivity (a geometric mean of eight cells) was off from four measured ones by a factor of 12 (from the logarithms' root mean square), within the bar of 30, being about 12 times too low at 100 °C and 19 times too high at 400. Its activation energy was 54% (0.44 eV) over the slope through those four, which misses the bar of 25%, and the other methods' were 46 to 68% over. The search was widened after the first comparison, in which HSE06 had a factor of 14 and 61%. The four are from one study, by way of a later paper's figure, of films rich in H whose ratio we took to be 1:1:1, and don't lie on one line: deuterium's slope up to 200 °C is 0.89 eV, and H's from 300 °C is 1.29. In crystalline ZnO, where we set no bar as measured slopes disagree, HSE06's diffusivity at 300 °C was about 85 times two measured ones, which traps may lower. Models of films' anneals and transistors' drift that were built on like calculations have missed their tests against measurements.", "cell": {"atoms": "In54 Ga18 O108", "side_Å": 13.27, "film's_density_g/cm³": 6.51}, "site": "cell 1, site 148, an O that was chosen at random, apart from its cell's others", "charges": [{"charge": "+1", "start": {"hydrogen_is": "a hydroxyl", "hydrogen": [{"nearest_O_Å": 0.978, "next_O_Å": 1.88, "between_those_O_Å": 2.82, "nearest_O's_metals": "Ga at 1.91 Å (5 O), Ga at 1.95 Å (5 O)", "Bader_charge_e": 0.59}]}, "search": "17 relaxations at neighbouring places, 30 NEBs and 33 saddles", "hops": [{"hop": "the proton moves to another O", "saddles_on_the_way": 2, "at_the_highest": "a rearrangement on the way", "H_moves_Å": [2.25], "film's_change": {"furthest_move": "Ga by 0.93 Å", "move_over_0.5_Å": "1 Ga and 1 O", "bonds_broken": "1 In–O and 1 Ga–O", "bonds_made": "1 In–O and 1 Ga–O"}, "saddle": {"its_unstable_mode_moves_most": "Ga", "hydrogen": [{"nearest_O_Å": 1.015, "next_O_Å": 1.56, "between_those_O_Å": 2.49, "nearest_O's_metals": "Ga at 1.94 Å (5 O), Ga at 1.95 Å (4 O)", "Bader_charge_e": 0.61}], "atoms_within_3.5_Å_of_the_moving_H_xyz": "H 0.00 0.00 0.00; O 0.10 0.31 -0.96; O -0.16 -1.16 1.03; Ga -0.65 -1.44 -1.40; Ga 1.89 1.05 -0.94; Ga 1.66 -1.24 1.51; O 2.70 -0.31 0.26; In -0.84 -0.02 2.62; O -2.42 -0.61 -1.53; O -2.42 0.91 1.42; O 2.03 2.31 0.46; In -2.81 1.26 -0.58; O 0.88 -2.24 -2.02; O 1.42 0.19 2.85; O 1.12 2.59 -1.91", "imaginary_wavenumber_cm⁻¹": 108}, "end": {"hydrogen_is": "a hydroxyl", "hydrogen": [{"nearest_O_Å": 1.025, "next_O_Å": 1.54, "between_those_O_Å": 2.56, "nearest_O's_metals": "Ga at 1.90 Å (5 O), In at 2.07 Å (5 O)", "Bader_charge_e": 0.62}]}, "end_over_the_start_eV": {"r²SCAN": 0.26, "HSE06": 0.3, "DD-PBE0": 0.3, "HISS": 0.43, "HSE06, relaxed": 0.29}, "barrier_eV": {"r²SCAN": 0.56, "HSE06": 0.6, "DD-PBE0": 0.61, "HISS": 0.73, "HSE06, relaxed": 0.61}, "barrier's_range_across_methods": {"eV": 0.17, "percent_of_their_mean": 28}, "zero-point_change_eV": -0.05, "rates": {"100 °C": {"prefactor_THz": 65.0, "log10_of_the_rate_per_second": {"r²SCAN": 6.2, "HSE06": 5.7, "DD-PBE0": 5.6, "HISS": 3.9, "HSE06, relaxed": 5.6}, "range_in_decades": 2.3, "H's_rate_over_D's": 1.2}, "250 °C": {"prefactor_THz": 47.0, "log10_of_the_rate_per_second": {"r²SCAN": 8.3, "HSE06": 7.9, "DD-PBE0": 7.8, "HISS": 6.6, "HSE06, relaxed": 7.8}, "range_in_decades": 1.7, "H's_rate_over_D's": 1.2}, "400 °C": {"prefactor_THz": 39.0, "log10_of_the_rate_per_second": {"r²SCAN": 9.4, "HSE06": 9.1, "DD-PBE0": 9.0, "HISS": 8.1, "HSE06, relaxed": 9.1}, "range_in_decades": 1.3, "H's_rate_over_D's": 1.1}}}, {"hop": "the proton moves to another O", "saddles_on_the_way": 1, "H_moves_Å": [1.8], "film's_change": {"furthest_move": "O by 0.49 Å", "bonds_broken": "1 Ga–O"}, "saddle": {"its_unstable_mode_moves_most": "H", "hydrogen": [{"nearest_O_Å": 1.206, "next_O_Å": 1.25, "between_those_O_Å": 2.43, "nearest_O's_metals": "Ga at 1.87 Å (4 O), Ga at 1.94 Å (5 O)", "Bader_charge_e": 0.61}], "atoms_within_3.5_Å_of_the_moving_H_xyz": "H 0.00 0.00 0.00; O 1.19 0.06 0.21; O -1.20 -0.33 -0.08; Ga 1.00 -1.71 0.77; In -1.72 1.40 0.96; In -1.39 -0.57 -2.28; O -0.64 2.72 -0.15; O -0.40 -2.87 0.40; O 0.13 0.73 -2.83; In 0.67 2.34 -1.69; Ga 2.88 0.92 0.58; O 1.05 -1.48 2.62; O 0.01 -2.19 -2.39; In -2.12 -2.12 1.28; O -1.22 0.92 2.91; O 2.12 -2.54 -0.41; O 2.30 2.54 -0.37", "imaginary_wavenumber_cm⁻¹": 969}, "end": {"hydrogen_is": "a hydroxyl", "hydrogen": [{"nearest_O_Å": 1.001, "next_O_Å": 1.65, "between_those_O_Å": 2.64, "nearest_O's_metals": "In at 2.12 Å (5 O), In at 2.23 Å (6 O), In at 2.54 Å (5 O)", "Bader_charge_e": 0.6}]}, "end_over_the_start_eV": {"r²SCAN": 0.68, "HSE06": 0.63, "DD-PBE0": 0.63, "HISS": 0.59, "HSE06, relaxed": 0.62}, "barrier_eV": {"r²SCAN": 0.85, "HSE06": 0.83, "DD-PBE0": 0.83, "HISS": 0.85, "HSE06, relaxed": 0.83}, "barrier's_range_across_methods": {"eV": 0.02, "percent_of_their_mean": 3}, "zero-point_change_eV": -0.12, "rates": {"100 °C": {"prefactor_THz": 310.0, "log10_of_the_rate_per_second": {"r²SCAN": 3.0, "HSE06": 3.3, "DD-PBE0": 3.2, "HISS": 3.0, "HSE06, relaxed": 3.3}, "range_in_decades": 0.3, "H's_rate_over_D's": 4.0}, "250 °C": {"prefactor_THz": 100.0, "log10_of_the_rate_per_second": {"r²SCAN": 5.8, "HSE06": 6.0, "DD-PBE0": 6.0, "HISS": 5.8, "HSE06, relaxed": 6.0}, "range_in_decades": 0.2, "H's_rate_over_D's": 2.8}, "400 °C": {"prefactor_THz": 56.0, "log10_of_the_rate_per_second": {"r²SCAN": 7.4, "HSE06": 7.6, "DD-PBE0": 7.5, "HISS": 7.4, "HSE06, relaxed": 7.6}, "range_in_decades": 0.2, "H's_rate_over_D's": 2.3}}}, {"hop": "the proton moves to another O", "saddles_on_the_way": 1, "H_moves_Å": [2.29], "film's_change": {"furthest_move": "O by 0.44 Å", "bonds_broken": "1 In–O", "bonds_made": "1 In–O"}, "saddle": {"its_unstable_mode_moves_most": "H", "hydrogen": [{"nearest_O_Å": 1.238, "next_O_Å": 1.31, "between_those_O_Å": 2.55, "nearest_O's_metals": "Ga at 1.90 Å (5 O), Ga at 2.07 Å (5 O)", "Bader_charge_e": 0.59}], "atoms_within_3.5_Å_of_the_moving_H_xyz": "H 0.00 0.00 0.00; O 0.37 -1.04 -0.56; O -0.36 1.16 0.50; In -2.36 -0.47 -0.53; Ga 2.22 -0.70 -0.83; O 1.54 0.87 -1.94; In 1.39 2.21 -0.27; O -2.12 -0.91 1.47; O -1.82 0.91 -1.95; O 2.73 0.65 0.43; Ga -0.17 -3.03 -0.79; In -0.51 -1.83 2.54; In -1.93 1.15 2.34; In -0.15 0.62 -3.21; In -1.89 2.67 -0.60; O -1.94 -2.35 -1.39; O 0.15 -3.24 1.08; O -3.11 1.44 0.56; O 1.64 -1.53 2.68", "imaginary_wavenumber_cm⁻¹": 1333}, "end": {"hydrogen_is": "a hydroxyl", "hydrogen": [{"nearest_O_Å": 0.968, "next_O_Å": 2.53, "between_those_O_Å": 3.13, "nearest_O's_metals": "In at 2.29 Å (6 O), In at 2.32 Å (6 O), In at 2.32 Å (6 O)", "Bader_charge_e": 0.55}]}, "end_over_the_start_eV": {"r²SCAN": 0.15, "HSE06": 0.12, "DD-PBE0": 0.11, "HISS": 0.07, "HSE06, relaxed": 0.1}, "barrier_eV": {"r²SCAN": 1.11, "HSE06": 1.21, "DD-PBE0": 1.22, "HISS": 1.42, "HSE06, relaxed": 1.2}, "barrier's_range_across_methods": {"eV": 0.31, "percent_of_their_mean": 25}, "zero-point_change_eV": -0.18, "rates": {"100 °C": {"prefactor_THz": 43000.0, "log10_of_the_rate_per_second": {"r²SCAN": 1.7, "HSE06": 0.3, "DD-PBE0": 0.1, "HISS": -2.5, "HSE06, relaxed": 0.4}, "range_in_decades": 4.2, "H's_rate_over_D's": 9.7}, "250 °C": {"prefactor_THz": 4900.0, "log10_of_the_rate_per_second": {"r²SCAN": 5.0, "HSE06": 4.0, "DD-PBE0": 3.9, "HISS": 2.1, "HSE06, relaxed": 4.1}, "range_in_decades": 3.0, "H's_rate_over_D's": 3.9}, "400 °C": {"prefactor_THz": 2000.0, "log10_of_the_rate_per_second": {"r²SCAN": 7.0, "HSE06": 6.2, "DD-PBE0": 6.2, "HISS": 4.7, "HSE06, relaxed": 6.3}, "range_in_decades": 2.3, "H's_rate_over_D's": 2.8}}, "notes": ["Its prefactor is unusually large, as the modes are much softer at the saddle. The harmonic rate may be too high."]}]}, {"charge": "−1", "start": {"hydrogen_is": "H on metal", "hydrogen": [{"nearest_O_Å": 2.28, "its_metals": "In at 1.69 Å (4 O)", "Bader_charge_e": -0.34}]}, "search": "22 relaxations at neighbouring places, 19 NEBs and 20 saddles", "ionising": "It can give electrons to the conduction band, as it becomes a hydroxyl. In r²SCAN the lowest such way found has its top 0.55 eV over the start. That is only an upper bound, and has no rate, since the band lies well over its true edge at this k-point.", "hops": [{"hop": "H moves among the metals", "saddles_on_the_way": 3, "H_moves_Å": [2.14], "film's_change": {"furthest_move": "O by 1.31 Å", "move_over_0.5_Å": "5 O", "bonds_broken": "4 In–O and 1 Ga–O", "bonds_made": "5 In–O and 2 Ga–O"}, "saddle": {"its_unstable_mode_moves_most": "H", "hydrogen": [{"nearest_O_Å": 2.385, "its_metals": "In at 2.06 Å (5 O), In at 2.09 Å (5 O)", "Bader_charge_e": -0.46}], "atoms_within_3.5_Å_of_the_moving_H_xyz": "H 0.00 0.00 0.00; In -0.44 2.00 0.21; In 0.56 -1.97 -0.43; O 0.84 -1.43 1.71; O 0.52 1.62 -1.69; Ga 2.17 1.10 -0.85; O -1.46 1.24 1.90; O 2.31 -0.73 -1.37; O -1.49 -2.22 -0.95; In -0.86 -0.57 2.67; O -2.99 0.72 -0.43; O 1.98 2.34 0.59; Ga 2.47 -0.77 2.22; O 3.33 0.10 0.81; O -2.59 -1.44 1.76", "imaginary_wavenumber_cm⁻¹": 79}, "end": {"hydrogen_is": "H on metal", "hydrogen": [{"nearest_O_Å": 2.33, "its_metals": "In at 1.85 Å (4 O), Ga at 1.94 Å (5 O)", "Bader_charge_e": -0.45}]}, "end_over_the_start_eV": {"r²SCAN": 0.23, "HSE06": 0.15, "DD-PBE0": 0.16, "HISS": 0.16}, "barrier_eV": {"r²SCAN": 0.5, "HSE06": 0.5, "DD-PBE0": 0.51, "HISS": 0.56}, "barrier's_range_across_methods": {"eV": 0.06, "percent_of_their_mean": 12}, "zero-point_change_eV": -0.04, "rates": {"100 °C": {"prefactor_THz": 2.6, "log10_of_the_rate_per_second": {"r²SCAN": 5.6, "HSE06": 5.6, "DD-PBE0": 5.5, "HISS": 4.8}, "range_in_decades": 0.8, "H's_rate_over_D's": 1.5}, "250 °C": {"prefactor_THz": 1.8, "log10_of_the_rate_per_second": {"r²SCAN": 7.4, "HSE06": 7.4, "DD-PBE0": 7.4, "HISS": 6.8}, "range_in_decades": 0.6, "H's_rate_over_D's": 1.3}, "400 °C": {"prefactor_THz": 1.5, "log10_of_the_rate_per_second": {"r²SCAN": 8.4, "HSE06": 8.4, "DD-PBE0": 8.4, "HISS": 8.0}, "range_in_decades": 0.5, "H's_rate_over_D's": 1.2}}}], "notes": ["1 of the lowest hops didn't hold at the full cutoff.", "At the start, relaxing in HSE06 led to another structure, with a move of 0.7 Å, so that has no value."]}], "note_on_the_runs": "A run of rough relaxations has up to four, with the time of all and the steps of the longest.", "run_times": ["rough r²SCAN relaxations of a search, in our DFT code, 11 runs (181 atoms): 118 to 722 s each on 8 vCPUs (AMD EPYC).", "rough r²SCAN bands, with their saddles and descents, in our DFT code, 49 runs (181 atoms): 149 to 2,465 s each on 8 vCPUs (AMD EPYC).", "r²SCAN saddle search and single point, in our DFT code, 5 runs (181 atoms): 264 to 335 s each on 8 vCPUs (AMD EPYC).", "single points in HSE06, DD-PBE0, HISS, with the search for lower states, in our DFT code, 9 runs (181 atoms): 38 to 46 s each on one H200.", "HSE06 saddle search and single point, in our DFT code, 4 runs (181 atoms): 28 to 48 s each on one H200.", "r²SCAN relaxation and single point, in our DFT code, 5 runs (181 atoms): 235 to 338 s each on 8 vCPUs (AMD EPYC).", "HSE06 relaxation and single point, in our DFT code, 5 runs (181 atoms): 21 to 23 s each on one H200.", "the whole cell's rough r²SCAN force constants, by finite differences, in our DFT code, 7 runs (181 atoms): 183 to 227 s each on one H200."]}